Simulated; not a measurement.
{"formula": "ScGaS3", "space_group": "Pnma", "property": "refractive index and optical absorption", "method": {"name": "r²SCAN by independent particles, moved to HSE06's gap, without excitons, local fields, phonons or spin–orbit coupling", "program": "dft", "known_error": "In our tests on 54 crystals with direct gaps over 1.2 eV, it missed the refractive index measured below the gap by 3% on average, while Abbe numbers were about a quarter too high, and absorption near the edge was often only half the measured."}, "notes": ["The onsets share the error of HSE06's gap. In our tests on 150 semiconductors to which it gave 1 to 4 eV, HSE06 missed the measured gap by 0.3 eV on average, and was up to about 1 eV too narrow in ionic ones.", "The remaining notes are on the crystal's structure and ground state.", "The gap in r²SCAN is typically 20 to 30% too narrow, by our tests."], "values": {"refractive_index_at_long_wavelengths": 2.35, "electronic_permittivity": 5.52, "refractive_index_at_589_nm": 2.49, "refractive_index_at_589_nm_by_polarisation": {"along a": 2.46, "along b": 2.55, "along c": 2.44}, "birefringence_at_long_wavelengths": 0.089, "birefringence_at_589_nm": 0.114, "abbe_number": 13, "onset_of_direct_absorption_at_1_per_μm_eV": 3.28, "onset_above_band_gap_eV": 0.25, "onset_of_direct_absorption_at_10_per_μm_eV": 3.6, "direct_absorption_at_589_nm_per_μm": 0, "efficiency_of_an_ideal_solar_cell_0.5_μm_thick_by_direct_absorption_percent": 2.3}, "structure": {"cell": {"a": 10.079, "b": 3.709, "c": 12.347}, "sites": [["Sc", "4c", 0.103, 0.25, 0.1149], ["Ga", "4c", 0.2689, 0.25, 0.7997], ["S", "4c", 0.0817, 0.25, 0.9017], ["S", "4c", 0.0995, 0.25, 0.3269], ["S", "4c", 0.2278, 0.25, 0.6181]], "relaxed_in": "r²SCAN", "starting_structure": "a guess, made by putting other elements into another crystal's structure, and relaxing or resizing it with learned potentials"}, "ground_state": {"method": "r²SCAN", "program": "dft", "energy_above_hull_meV_per_atom": 3, "magnetic_order": "none"}, "notes_on_the_results": {"notes": ["Every transition is moved up by 0.70 eV, which makes the least direct gap 3.13 eV, as in HSE06. The band gap in HSE06 is 3.03 eV, and without phonons nothing is absorbed between the two.", "The transition across r²SCAN's least direct gap, at Γ, is forbidden or nearly so: its Kane energy 2|p|²/m is under 0.01 eV. The first transition at that point whose mean Kane energy is 1 eV or more lies 0.35 eV higher.", "Some polarisation reaches 1 per μm at 3.21 eV, and at 3.43 eV all of them do, a spread of 0.22 eV. By axis, it is first reached at 3.21 eV along a, 3.37 eV along b and 3.43 eV along c.", "Up to 10 eV, the mean ε₂, smoothed, has peaks of 8.6 at 5.9 eV and 6.0 at 8.6 eV.", "Sunlight (AM1.5G) offers 1.7 mA/cm² above the band gap of 3.03 eV, of which a film 500 nm thick on a mirror, with no reflection at its front, absorbs 0.9 by direct transitions. With only the radiative loss of a perfect absorber with that gap, a film's efficiency would be 2.3%."]}, "run_times": {"this_property": ["HSE06 single point with band energies (20 atoms, 24 k-points, bands at 4 k-points): 34 s on 16 vCPUs (AMD EPYC).", "r²SCAN single point with independent-particle optics, 2 runs (20 atoms, 40 k-points): 29 s (1 k-point for the optics, 54 empty bands) and 8.8 min (106 empty bands) on 4 vCPUs (AMD EPYC).", "Together these used 46 vCPU-minutes."]}}